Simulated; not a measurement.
{"material": "amorphous SiO₂/largely crystalline HfO₂ with an oxide layer of 75% Pa and 25% Ga", "family": "dipole layers between amorphous silica and largely crystalline hafnia", "design": {"dopant": "Pa", "codopant": "Ga", "share": 25}, "added_cations_1e14_per_cm2": {"Ga": 1.81, "Pa": 5.44}, "method": "Learned potentials made this structure. NEP89 quenched the two films, and PET-MAD relaxed them, and then, with every mass set to 25 u, melted the middle of the stack at 5000 K, held it at 3200 K for 4.5 ps, cooled it to 1400 K in 9 ps and then to 100 K, and relaxed it. r²SCAN at 500 eV (PAW, Γ point, dipole correction) then relaxed it for up to 12 steps, towards 0.12 eV/Å. Atoms tagged 0 stayed where the potentials put them, and those tagged 2 moved as one body. The undoped stacks' and crystalline oxides' values were calculated beforehand in the DFT code, with the same PAW files. A threshold shift is the vacuum step of a blank, which is the same stack with a layer of HfO₂, less this stack's.", "check_against_measurements": "This method missed its check: for six elements, differences between mean shifts were 0.32 V off, where 0.25 was allowed and predicting no change gives 0.44. That supports a large change's direction, and not its size. The other quantities are unchecked. No measured shift was compared for Ga. No measured shift was compared for Pa.", "limits": "There is no silicon channel, gate metal or fixed charge, and the layer was put at the interface by hand. The potentials have no explicit long-range electrostatics. PET-MAD's energies favour large dipoles more than r²SCAN's do, so it probably exaggerates differences between layers. The slab's free faces can set its gap. The melt's height is fixed by an assumed volume for each oxide, which the added thickness mostly repeats.", "note": "This is one small glass. Its step scatters from glass to glass by 0.6 to 1.2 V, depending on the layer, so only the mean of many is a prediction. A state's shares are as the DFT code divides it among the atoms, and another division would give other shares.", "zero_of_the_shifts": "The blank only adds HfO₂ to HfO₂, which should shift nothing, yet its vacuum step lies 0.26 ± 0.05 V from that of the stack with no layer, for an unknown cause. So the zero of these shifts is unsure by about that much, and those from the blank were mostly more negative than the measured ones. This layer's mean shift is negative from the blank and positive from the stack with no layer, so the calculation doesn't show which way it moves a threshold.", "threshold_shift_of_all_cells_V": {"mean": -0.136, "standard_error": 0.065, "cells": 128, "mean_from_the_stack_with_no_layer": 0.129}, "r2SCAN": {"vacuum_step_hafnia_less_silica_eV": -2.052, "slab_gap_eV": 2.598, "highest_filled_state_shares": {"O": 0.95, "Si": 0.03, "Hf": 0.0, "Pa": 0.0, "Ga": 0.01}, "lowest_empty_state_shares": {"O": 0.1, "Si": 0.0, "Hf": 0.0, "Pa": 0.89, "Ga": 0.0}, "threshold_shift_V": 0.762, "largest_force_left_eV_per_angstrom": 0.085, "dopants": {"Ga": {"effective_coordination_number": 4.44, "oxygen_bond_angstrom": 1.895, "share_of_its_oxygens_on_Si": 0.56, "share_of_its_oxygens_on_Hf": 0.33}, "Pa": {"effective_coordination_number": 4.55, "oxygen_bond_angstrom": 2.128, "share_of_its_oxygens_on_Si": 0.35, "share_of_its_oxygens_on_Hf": 0.54}}, "Si_O_Si_bridges": 41, "oxygens_on_one_Si": 14, "O_O_bonds": 0}, "structure_from_the_learned_potentials": {"cell_angstrom": [10.5, 10.5, 30.0], "elements": "O Si O Si O O O Si Si Si Si O O O O O O O Si O O O O O O O O Si Si O O O Si Si Si Si O O O O O Si O Si Si O O Si O O O Si Si Si O O Si O O O O O O O O O O Si Si O O Si O O O Hf Hf O O O O Hf Hf O O Hf O O O Hf Hf O Hf O O O O O O Hf Hf Hf O Hf Hf O O O O O O O O O Hf Hf Hf O O O O Hf Hf O O O Hf O O Hf O Hf Hf O Hf O O O O Hf O O O O O O O O O Pa O O O Pa O O O O O O O Pa Pa O Ga O Pa O Pa Ga", "tags": "00011100100010000111001100100010110000110000111000011111110011111011111012211122112222122111112111222211121111111112222122222211112121212212222211111111111111111111111111", "positions_angstrom": [[5.39, 8.342, 5.985], [2.246, 3.444, 6.069], [2.34, 6.485, 8.053], [7.105, 6.9, 16.03], [9.048, 5.161, 10.838], [3.394, 9.288, 19.002], [1.194, 2.421, 5.351], [0.856, 8.887, 6.567], [7.674, 4.503, 10.266], [4.861, 2.137, 6.683], [2.404, 6.354, 6.424], [0.125, 1.775, 7.676], [9.013, 10.295, 10.959], [1.341, 10.381, 6.13], [5.27, 7.155, 8.3], [6.27, 3.005, 6.695], [5.158, 4.375, 8.544], [3.033, 3.892, 9.921], [1.895, 1.16, 11.283], [3.271, 2.236, 18.969], [3.773, 2.955, 5.776], [7.704, 4.504, 8.579], [8.924, 1.898, 12.835], [5.413, 6.47, 13.25], [3.962, 6.274, 6.055], [1.108, 8.76, 8.165], [6.304, 3.949, 13.361], [6.443, 4.4, 7.548], [5.823, 9.786, 6.598], [7.312, 9.922, 6.01], [4.963, 9.667, 15.772], [1.628, 7.661, 5.829], [5.556, 5.043, 12.437], [6.468, 1.762, 10.79], [0.986, 2.712, 8.656], [5.941, 8.342, 9.156], [6.418, 5.698, 6.556], [5.719, 9.681, 8.227], [2.474, 8.048, 10.246], [9.241, 9.973, 13.669], [4.353, 1.982, 8.234], [0.433, 1.247, 6.173], [5.031, 0.62, 6.125], [8.786, 10.09, 6.562], [9.536, 0.491, 12.376], [4.999, 8.637, 10.456], [3.533, 8.492, 12.6], [1.553, 7.498, 9.066], [9.752, 8.802, 6.299], [9.444, 0.815, 5.71], [1.853, 4.984, 5.734], [2.674, 3.997, 11.515], [0.104, 5.132, 10.372], [3.529, 8.966, 11.057], [0.651, 0.572, 12.13], [3.039, 0.019, 11.059], [7.392, 1.998, 16.204], [5.082, 2.551, 10.546], [0.121, 3.906, 9.303], [8.699, 10.322, 8.178], [7.488, 8.508, 9.626], [6.399, 5.246, 11.014], [3.939, 4.698, 12.235], [0.372, 6.598, 9.713], [1.469, 1.67, 9.799], [2.088, 3.343, 7.668], [1.261, 4.838, 11.504], [8.082, 10.069, 9.654], [4.347, 3.21, 9.289], [7.599, 2.95, 10.695], [6.908, 0.677, 9.711], [5.295, 6.881, 6.698], [1.124, 5.78, 19.205], [7.822, 0.506, 24.645], [7.494, 9.256, 22.831], [4.952, 5.597, 20.429], [7.36, 0.492, 19.323], [8.877, 7.588, 20.811], [10.263, 0.511, 24.594], [4.965, 9.263, 22.635], [9.948, 4.004, 17.544], [2.18, 3.966, 19.235], [1.132, 4.006, 23.12], [2.571, 4.005, 24.647], [5.012, 7.511, 24.593], [8.968, 5.757, 24.22], [2.489, 8.75, 15.11], [7.822, 4.006, 24.649], [2.245, 2.256, 22.832], [9.916, 2.329, 20.514], [2.195, 0.502, 19.341], [7.444, 8.013, 17.18], [7.476, 7.701, 19.276], [5.669, 1.628, 18.807], [2.572, 0.505, 24.646], [0.87, 0.529, 20.952], [6.083, 3.907, 20.912], [6.09, 9.306, 19.056], [7.494, 2.258, 22.833], [3.716, 5.756, 24.221], [3.717, 9.255, 24.22], [6.382, 4.008, 23.122], [3.696, 7.302, 20.541], [10.058, 5.863, 20.526], [9.98, 9.357, 20.532], [2.244, 9.256, 22.832], [6.147, 0.522, 21.023], [0.896, 7.636, 20.965], [8.651, 9.404, 18.993], [7.237, 0.576, 17.087], [3.56, 4.04, 20.747], [3.864, 5.234, 18.59], [4.109, 2.567, 16.048], [6.442, 5.857, 18.936], [4.734, 2.26, 20.532], [1.131, 0.507, 23.121], [8.968, 2.257, 24.222], [10.263, 4.012, 24.59], [10.217, 2.264, 22.636], [6.159, 7.506, 20.951], [7.823, 7.506, 24.646], [1.132, 7.507, 23.118], [8.967, 9.256, 24.221], [2.572, 7.505, 24.644], [10.216, 9.266, 22.635], [10.215, 5.765, 22.635], [4.758, 9.203, 20.545], [0.728, 2.105, 18.86], [6.651, 1.493, 14.884], [2.138, 7.615, 19.324], [2.244, 5.755, 22.832], [1.298, 9.225, 16.614], [6.381, 7.507, 23.12], [3.613, 0.497, 20.808], [6.381, 0.506, 23.12], [9.06, 6.283, 18.719], [7.494, 5.756, 22.834], [10.263, 7.512, 24.591], [8.836, 0.604, 20.835], [3.717, 2.256, 24.222], [4.967, 2.262, 22.638], [5.012, 4.011, 24.593], [5.013, 0.508, 24.592], [4.965, 5.765, 22.637], [2.45, 2.483, 12.069], [0.874, 9.304, 18.924], [10.143, 8.127, 15.971], [2.052, 4.255, 17.102], [8.899, 4.163, 20.342], [4.186, 7.743, 14.41], [6.62, 3.254, 16.923], [8.086, 5.634, 16.28], [8.93, 2.295, 15.911], [7.962, 4.433, 18.235], [8.625, 2.09, 18.776], [1.836, 7.38, 17.321], [0.254, 5.294, 14.732], [0.857, 3.898, 20.932], [6.361, 1.11, 12.223], [10.238, 0.168, 16.633], [2.486, 0.344, 17.189], [0.337, 5.784, 16.467], [8.555, 9.526, 15.58], [3.131, 5.871, 15.115], [10.025, 1.958, 17.36], [7.424, 7.877, 14.747], [4.075, 4.645, 16.423], [5.522, 6.459, 16.072], [4.652, 0.721, 16.923], [7.181, 2.317, 13.299]]}, "structure_after_r2SCAN": {"cell_angstrom": [10.5, 10.5, 30.0], "elements": "O Si O Si O O O Si Si Si Si O O O O O O O Si O O O O O O O O Si Si O O O Si Si Si Si O O O O O Si O Si Si O O Si O O O Si Si Si O O Si O O O O O O O O O O Si Si O O Si O O O Hf Hf O O O O Hf Hf O O Hf O O O Hf Hf O Hf O O O O O O Hf Hf Hf O Hf Hf O O O O O O O O O Hf Hf Hf O O O O Hf Hf O O O Hf O O Hf O Hf Hf O Hf O O O O Hf O O O O O O O O O Pa O O O Pa O O O O O O O Pa Pa O Ga O Pa O Pa Ga", "tags": "00011100100010000111001100100010110000110000111000011111110011111011111012211122112222122111112111222211121111111112222122222211112121212212222211111111111111111111111111", "positions_angstrom": [[5.39, 8.342, 5.985], [2.246, 3.444, 6.069], [2.34, 6.485, 8.053], [7.908, 6.68, 15.894], [9.081, 5.111, 10.86], [4.387, 9.187, 18.948], [1.194, 2.421, 5.351], [0.856, 8.887, 6.567], [7.738, 4.432, 10.244], [4.861, 2.137, 6.683], [2.404, 6.354, 6.424], [0.125, 1.775, 7.676], [9.077, 10.227, 10.951], [1.341, 10.381, 6.13], [5.27, 7.155, 8.3], [6.27, 3.005, 6.695], [5.158, 4.375, 8.544], [3.088, 3.911, 9.941], [2.008, 1.162, 11.246], [4.251, 2.081, 18.889], [3.773, 2.955, 5.776], [7.704, 4.504, 8.579], [9.045, 1.861, 12.768], [5.696, 6.439, 13.149], [3.962, 6.274, 6.055], [1.108, 8.76, 8.165], [6.354, 3.912, 13.459], [6.443, 4.4, 7.548], [5.823, 9.786, 6.598], [7.312, 9.922, 6.01], [5.744, 9.457, 15.653], [1.628, 7.661, 5.829], [5.644, 4.967, 12.419], [6.488, 1.727, 10.828], [0.986, 2.712, 8.656], [5.941, 8.342, 9.156], [6.418, 5.698, 6.556], [5.719, 9.681, 8.227], [2.47, 8.05, 10.264], [9.527, 9.954, 13.646], [4.353, 1.982, 8.234], [0.433, 1.247, 6.173], [5.031, 0.62, 6.125], [8.786, 10.09, 6.562], [9.667, 0.455, 12.315], [5.026, 8.625, 10.453], [3.725, 8.368, 12.589], [1.553, 7.498, 9.066], [9.752, 8.802, 6.299], [9.444, 0.815, 5.71], [1.853, 4.984, 5.734], [2.731, 4.002, 11.525], [0.14, 5.122, 10.382], [3.566, 8.919, 11.073], [0.762, 0.554, 12.059], [3.132, -0.008, 11.09], [8.159, 1.934, 16.169], [5.121, 2.526, 10.541], [0.121, 3.906, 9.303], [8.699, 10.322, 8.178], [7.5, 8.469, 9.612], [6.45, 5.121, 11.005], [4.019, 4.69, 12.262], [0.381, 6.592, 9.729], [1.558, 1.686, 9.779], [2.088, 3.343, 7.668], [1.309, 4.826, 11.505], [8.111, 10.018, 9.656], [4.375, 3.198, 9.291], [7.66, 2.876, 10.682], [6.907, 0.579, 9.818], [5.295, 6.881, 6.698], [2.196, 5.653, 19.051], [8.864, 0.34, 24.525], [8.535, 9.09, 22.711], [6.01, 5.412, 20.297], [8.353, 0.309, 19.181], [9.911, 7.411, 20.681], [11.304, 0.345, 24.474], [6.007, 9.097, 22.515], [11.033, 3.894, 17.414], [3.211, 3.819, 19.128], [2.173, 3.84, 23.0], [3.612, 3.839, 24.526], [6.054, 7.345, 24.473], [10.009, 5.59, 24.1], [3.102, 8.853, 15.037], [8.863, 3.84, 24.529], [3.286, 2.09, 22.712], [10.898, 2.195, 20.4], [3.191, 0.385, 19.311], [8.302, 7.786, 17.052], [8.492, 7.506, 19.169], [6.555, 1.286, 18.687], [3.613, 0.339, 24.526], [1.864, 0.377, 20.87], [7.113, 3.706, 20.787], [7.123, 9.098, 18.966], [8.536, 2.092, 22.713], [4.758, 5.59, 24.101], [4.759, 9.089, 24.1], [7.423, 3.842, 23.001], [4.758, 7.114, 20.345], [11.101, 5.706, 20.374], [10.964, 9.212, 20.431], [3.285, 9.09, 22.712], [7.181, 0.357, 20.9], [1.931, 7.492, 20.842], [9.65, 9.227, 18.839], [8.148, 0.429, 16.935], [4.586, 3.901, 20.632], [4.979, 4.975, 18.419], [4.884, 2.397, 15.956], [7.519, 5.667, 18.848], [5.746, 2.087, 20.423], [2.172, 0.34, 23.001], [10.009, 2.091, 24.102], [11.304, 3.846, 24.47], [11.258, 2.098, 22.516], [7.198, 7.332, 20.844], [8.864, 7.34, 24.526], [2.173, 7.341, 22.998], [10.009, 9.09, 24.101], [3.613, 7.339, 24.524], [11.257, 9.1, 22.514], [11.257, 5.599, 22.515], [5.79, 9.056, 20.435], [1.672, 1.931, 18.755], [7.212, 1.487, 14.954], [3.162, 7.507, 19.224], [3.286, 5.589, 22.712], [2.053, 9.253, 16.656], [7.423, 7.34, 23.0], [4.62, 0.357, 20.767], [7.422, 0.34, 23.0], [10.117, 6.131, 18.54], [8.536, 5.59, 22.714], [11.304, 7.346, 24.471], [9.838, 0.445, 20.679], [4.758, 2.09, 24.102], [6.008, 2.096, 22.518], [6.053, 3.844, 24.473], [6.054, 0.342, 24.472], [6.007, 5.599, 22.516], [2.54, 2.477, 12.064], [1.844, 9.213, 18.845], [10.985, 8.041, 15.971], [3.102, 4.104, 17.007], [9.929, 4.04, 20.193], [4.65, 7.753, 14.345], [7.338, 3.129, 16.964], [8.831, 5.385, 16.18], [9.646, 2.415, 15.939], [9.018, 4.285, 18.046], [9.552, 1.984, 18.665], [2.798, 7.389, 17.237], [1.12, 5.155, 14.688], [1.883, 3.748, 20.795], [6.358, 1.158, 12.31], [11.046, 0.154, 16.492], [3.41, 0.22, 17.142], [1.552, 5.702, 16.358], [9.328, 9.265, 15.574], [3.808, 5.874, 15.253], [10.941, 1.917, 17.221], [8.299, 7.632, 14.633], [5.071, 4.467, 16.274], [6.323, 6.299, 15.918], [5.529, 0.595, 16.765], [7.339, 2.306, 13.295]]}, "run_times": ["melt and quench of 2 cells with the learned potential PET-MAD, 64 runs (170 atoms): 2,707 to 6,638 s each on 4 vCPUs (AMD EPYC, Intel Xeon).", "r²SCAN relaxation, 128 runs (170 atoms): 291 to 1,567 s each on 16 vCPUs (AMD EPYC, Intel Xeon).", "HSE06 single point, 4 runs (170 atoms): 476 to 1,054 s each on 16 vCPUs (AMD EPYC, Intel Xeon)."]}